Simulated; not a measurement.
{"formula": "AgInGa2Br8", "space_group": "P-3", "property": "orbital make-up of the electronic states", "method": {"name": "r²SCAN+rVV10, with Löwdin's projections of the states", "program": "our DFT code", "known_error": "In our tests on 61 crystals, our DFT code and VASP agreed within 0.05 eV on a centre and 1 point on a share nine times in ten, but another choice of orbitals often changes a share by 10 to 60% of itself, and typically moves a centre by 0.1 eV, or by 0.3 for an early metal's d and 0.7 for a metal's p."}, "notes": ["Our DFT code projects the states on free atoms' orbitals, made orthogonal by Löwdin's method, and our own script averages over energy, so counts and shares are approximate.", "A shell's centre is the mean energy of the middle 80% of its filled states, over all its element's atoms, and its marks are the means around their 10% and 90% points. Its count includes its share of the bonds, so a formally empty shell has one too.", "Energies are from the valence-band top, and states are counted down to −12 eV, or −17 for In 5s, In 5p, Ga 4s, Ga 4p and Br 4p. A shell may have gaps between its marks, so its centre is a mean and needn't be a level. Weight in a distant band can pull a mark far out, and the centre too.", "The shares of the highest filled and the lowest empty state are means over any states that are degenerate with them. Those within 0.3 eV can differ, since a flatter band nearby can outweigh that state.", "The rest of the states lies in shells that aren't named, such as most elements' outer s, or in no orbital, as between the atoms. Most metals' empty p shells aren't projected on, so their neighbours' counts and shares take in part of that weight.", "These states are calculated without spin–orbit coupling, which would split Br 4p and In 5p.", "The remaining notes are on the crystal's structure and ground state.", "r²SCAN+rVV10 puts Cu's and Ag's filled d levels too high, so such a compound's gap is typically 1 to 2 eV too narrow, and can close."], "structure": {"cell": {"a": 6.631, "c": 9.585}, "sites": [["Ag", "1a", 0, 0, 0], ["In", "1b", 0, 0, 0.5], ["Ga", "2d", "1/3", "2/3", 0.2556], ["Br", "2d", "1/3", "2/3", 0.4987], ["Br", "6g", -0.0063, 0.3336, 0.1812]], "relaxed_in": "r²SCAN+rVV10", "starting_structure": "a calculated one from the Alexandria database"}, "values": {"filled_shells": {"Ag 4d": {"electrons_per_atom": 9.9, "centre_eV": -1.94, "lower_mark_eV": -3.3, "upper_mark_eV": -0.3}, "In 5s": {"electrons_per_atom": 2.0, "centre_eV": -2.44, "lower_mark_eV": -3.8, "upper_mark_eV": -0.8}, "In 5p": {"electrons_per_atom": 0.6, "centre_eV": null, "lower_mark_eV": null, "upper_mark_eV": -1.2}, "Ga 4s": {"electrons_per_atom": 1.0, "centre_eV": -7.69, "lower_mark_eV": -14.9, "upper_mark_eV": -5.5}, "Ga 4p": {"electrons_per_atom": 1.6, "centre_eV": null, "lower_mark_eV": null, "upper_mark_eV": -2.1}, "Br 4p": {"electrons_per_atom": 5.3, "centre_eV": -2.09, "lower_mark_eV": -4.2, "upper_mark_eV": -0.7}}, "shares_within_0.3_eV_of_the_valence_band_top_percent": {"Br 4p": 61, "Ag 4d": 36, "Ga 4p": 1, "the rest": 2}, "shares_within_0.3_eV_of_the_conduction_band_bottom_percent": {"Ga 4s": 33, "Br 4p": 29, "In 5p": 2, "Ga 4p": 1, "the rest": 35}, "shares_of_the_highest_filled_state_percent": {"Br 4p": 65, "Ag 4d": 33, "the rest": 1}, "shares_of_the_lowest_empty_state_percent": {"Ga 4s": 34, "Br 4p": 26, "the rest": 39}}, "ground_state": {"method": "r²SCAN+rVV10", "program": "our DFT code", "energy_above_hull_meV_per_atom": 19, "magnetic_order": "none"}, "notes_on_the_results": {"notes": ["Part of In 5p lies far down, among the s bands, which pull its lower mark down to −14.2 eV, and can pull its centre too, which comes out at −3.34 eV, so neither is given as a value.", "Part of Ga 4p lies far down, among the s bands, which pull its lower mark down to −14.8 eV, and can pull its centre too, which comes out at −6.68 eV, so neither is given as a value."]}, "run_times": {"this_property": ["Our DFT code, r²SCAN+rVV10 single point with density of states (12 atoms, 75 k-points, 600-point k-mesh for the density of states): 30 s on 16 vCPUs (Intel Xeon)."]}}